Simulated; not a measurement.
{"material": "amorphous SiO₂/largely crystalline HfO₂ with an oxide layer of 75% Be and 25% In", "family": "dipole layers between amorphous silica and largely crystalline hafnia", "design": {"dopant": "In", "codopant": "Be", "share": 75}, "added_cations_1e14_per_cm2": {"Be": 5.44, "In": 1.81}, "method": "Learned potentials made this structure. NEP89 quenched the two films, and PET-MAD relaxed them, and then, with every mass set to 25 u, melted the middle of the stack at 5000 K, held it at 3200 K for 4.5 ps, cooled it to 1400 K in 9 ps and then to 100 K, and relaxed it. r²SCAN at 500 eV (PAW, Γ point, dipole correction) then relaxed it for up to 12 steps, towards 0.12 eV/Å. Atoms tagged 0 stayed where the potentials put them, and those tagged 2 moved as one body. The undoped stacks' and crystalline oxides' values were calculated beforehand in the DFT code, with the same PAW files. A threshold shift is the vacuum step of a blank, which is the same stack with a layer of HfO₂, less this stack's.", "check_against_measurements": "This method missed its check: for six elements, differences between mean shifts were 0.32 V off, where 0.25 was allowed and predicting no change gives 0.44. That supports a large change's direction, and not its size. The other quantities are unchecked. No measured shift was compared for Be. No measured shift was compared for In.", "limits": "There is no silicon channel, gate metal or fixed charge, and the layer was put at the interface by hand. The potentials have no explicit long-range electrostatics. PET-MAD's energies favour large dipoles more than r²SCAN's do, so it probably exaggerates differences between layers. The slab's free faces can set its gap. The melt's height is fixed by an assumed volume for each oxide, which the added thickness mostly repeats.", "note": "This is one small glass. Its step scatters from glass to glass by 0.6 to 1.2 V, depending on the layer, so only the mean of many is a prediction. A state's shares are as the DFT code divides it among the atoms, and another division would give other shares.", "zero_of_the_shifts": "The blank only adds HfO₂ to HfO₂, which should shift nothing, yet its vacuum step lies 0.26 ± 0.05 V from that of the stack with no layer, for an unknown cause. So the zero of these shifts is unsure by about that much, and those from the blank were mostly more negative than the measured ones.", "threshold_shift_of_all_cells_V": {"mean": 0.143, "standard_error": 0.076, "cells": 128, "mean_from_the_stack_with_no_layer": 0.407}, "r2SCAN": {"vacuum_step_hafnia_less_silica_eV": -2.352, "slab_gap_eV": 3.764, "highest_filled_state_shares": {"O": 0.93, "Si": 0.01, "Hf": 0.02, "Be": 0.05, "In": 0.0}, "lowest_empty_state_shares": {"O": 0.52, "Si": 0.01, "Hf": 0.16, "Be": 0.02, "In": 0.29}, "threshold_shift_V": 0.707, "largest_force_left_eV_per_angstrom": 0.079, "dopants": {"Be": {"effective_coordination_number": 3.15, "oxygen_bond_angstrom": 1.567, "share_of_its_oxygens_on_Si": 0.47, "share_of_its_oxygens_on_Hf": 0.53}, "In": {"effective_coordination_number": 4.66, "oxygen_bond_angstrom": 2.146, "share_of_its_oxygens_on_Si": 0.27, "share_of_its_oxygens_on_Hf": 0.82}}, "Si_O_Si_bridges": 43, "oxygens_on_one_Si": 10, "O_O_bonds": 0}, "structure_from_the_learned_potentials": {"cell_angstrom": [10.5, 10.5, 28.0], "elements": "O O O O O O Si Si Si O O O Si O Si Si Si Si O O O O O Si O O O Si O O Si O O O Si O O O Si O O Si O O O O O Si Si O Si O O O O O Si O O Si O Si O Si Si Si O O Si O O O O Hf Hf O Hf Hf O O Hf O O O Hf O O O O O O O Hf O Hf O O O O O Hf Hf O O O Hf Hf Hf O Hf O Hf O O O Hf O Hf O O O O O Hf O O O O O Hf O O Hf O Hf O O O Hf O O Hf Hf O Be O O Be O In O Be In Be O O O O Be O Be", "tags": "11001100000011010001100001110101101101101100000100001011100001010101011112222112122221212122212121222122211211112112121221211112221211111111221211111111111111111", "positions_angstrom": [[8.296, 4.203, 11.767], [3.443, 5.472, 10.625], [2.245, 6.961, 6.001], [9.739, 0.756, 5.214], [1.37, 1.156, 11.144], [7.157, 10.234, 10.105], [4.377, 3.445, 6.782], [8.325, 4.834, 6.562], [2.793, 5.748, 6.929], [3.972, 4.904, 6.15], [1.731, 2.239, 8.852], [9.006, 8.667, 5.542], [1.882, 9.52, 13.535], [3.16, 9.55, 12.539], [6.05, 4.673, 8.79], [7.808, 0.468, 11.388], [5.438, 9.182, 6.618], [8.047, 7.608, 6.339], [8.058, 1.578, 6.985], [2.848, 3.152, 11.264], [3.767, 8.009, 10.345], [2.16, 9.079, 7.751], [0.265, 2.458, 6.791], [9.608, 6.411, 8.573], [4.755, 3.789, 8.342], [7.021, 3.737, 9.656], [0.013, 5.227, 12.538], [0.34, 10.428, 11.166], [3.973, 8.956, 5.943], [1.82, 8.199, 14.482], [6.451, 1.424, 6.863], [9.425, 9.635, 15.03], [3.619, 4.996, 13.16], [10.213, 9.863, 7.421], [9.768, 4.73, 11.211], [0.218, 3.558, 10.552], [1.187, 9.284, 5.344], [5.628, 6.1, 9.429], [3.843, 4.362, 11.713], [9.506, 5.06, 7.675], [9.509, 5.924, 10.117], [4.338, 2.82, 15.518], [5.422, 9.258, 8.261], [1.712, 4.614, 7.401], [3.032, 2.526, 6.668], [6.487, 8.022, 6.212], [5.645, 2.652, 6.15], [4.068, 6.586, 9.669], [9.346, 2.083, 6.125], [3.34, 6.514, 8.242], [2.411, 8.58, 6.215], [6.914, 4.845, 7.409], [7.106, 1.914, 11.653], [8.411, 7.38, 7.948], [0.558, 9.461, 9.89], [5.523, 8.518, 12.168], [1.546, 2.599, 10.45], [0.404, 7.352, 8.344], [8.251, 6.157, 5.625], [1.647, 2.975, 7.423], [6.047, 0.08, 6.059], [4.27, 9.126, 11.415], [5.942, 1.275, 8.395], [6.946, 3.465, 11.234], [10.173, 9.781, 5.8], [5.75, 10.445, 9.32], [8.738, 3.546, 5.641], [4.61, 10.447, 10.479], [0.667, 8.96, 8.365], [5.453, 3.944, 11.679], [0.586, 9.618, 12.554], [7.599, 10.137, 12.748], [10.093, 6.292, 18.094], [1.931, 4.325, 21.254], [8.928, 4.318, 21.26], [0.179, 0.183, 20.962], [0.184, 6.908, 22.355], [7.06, 7.994, 18.657], [7.077, 9.197, 17.059], [7.182, 5.434, 20.975], [8.887, 10.386, 16.868], [7.182, 0.185, 20.969], [5.434, 5.764, 22.786], [0.164, 2.905, 20.771], [3.68, 1.655, 22.355], [2.951, 2.599, 14.846], [1.929, 0.515, 22.772], [1.917, 4.071, 19.138], [5.428, 2.953, 22.739], [1.89, 9.327, 19.15], [1.939, 8.208, 22.718], [3.698, 8.157, 20.766], [0.175, 1.656, 22.354], [4.202, 3.783, 16.872], [3.689, 6.91, 22.354], [2.279, 7.23, 17.635], [8.935, 8.205, 22.732], [5.115, 7.059, 18.111], [1.935, 5.768, 22.778], [1.923, 2.955, 22.721], [5.434, 9.57, 21.25], [0.293, 7.963, 18.623], [8.931, 0.51, 22.78], [3.684, 0.185, 20.96], [5.439, 8.206, 22.73], [7.057, 2.844, 18.721], [5.65, 0.208, 17.351], [5.434, 4.319, 21.262], [0.275, 8.977, 16.861], [3.628, 3.011, 18.678], [5.428, 3.728, 14.65], [5.684, 5.429, 17.044], [5.426, 0.51, 22.777], [1.298, 5.409, 15.286], [3.765, 9.761, 17.131], [7.178, 1.656, 22.362], [10.331, 1.094, 17.548], [8.93, 9.569, 21.253], [5.184, 1.648, 18.674], [8.937, 5.763, 22.784], [3.688, 2.906, 20.773], [7.143, 3.831, 16.962], [3.686, 5.432, 20.97], [0.091, 4.242, 14.251], [1.898, 0.237, 14.66], [5.452, 4.223, 19.094], [5.191, 1.492, 15.873], [8.922, 2.953, 22.737], [7.176, 2.903, 20.776], [1.932, 9.574, 21.246], [10.289, 3.875, 16.776], [0.181, 5.431, 20.969], [3.651, 8.385, 18.614], [0.55, 2.45, 13.839], [0.29, 2.95, 18.388], [8.919, 3.658, 19.089], [8.682, 4.254, 14.791], [8.957, 9.01, 18.916], [2.486, 6.774, 15.686], [7.534, 1.099, 17.914], [0.178, 8.156, 20.769], [7.187, 6.91, 22.361], [8.842, 5.378, 16.768], [7.188, 8.154, 20.771], [1.806, 1.788, 14.292], [5.482, 9.393, 19.133], [7.182, 8.529, 14.391], [6.645, 8.897, 13.033], [2.232, 1.831, 17.912], [1.752, 0.113, 16.861], [9.213, 7.06, 15.587], [7.689, 7.311, 15.11], [7.325, 2.763, 15.083], [10.053, 8.352, 15.528], [7.467, 6.144, 18.151], [6.936, 6.108, 15.694], [9.378, 0.597, 11.111], [4.311, 6.027, 15.493], [8.067, 9.935, 14.298], [7.79, 0.81, 15.293], [4.59, 5.067, 14.275]]}, "structure_after_r2SCAN": {"cell_angstrom": [10.5, 10.5, 28.0], "elements": "O O O O O O Si Si Si O O O Si O Si Si Si Si O O O O O Si O O O Si O O Si O O O Si O O O Si O O Si O O O O O Si Si O Si O O O O O Si O O Si O Si O Si Si Si O O Si O O O O Hf Hf O Hf Hf O O Hf O O O Hf O O O O O O O Hf O Hf O O O O O Hf Hf O O O Hf Hf Hf O Hf O Hf O O O Hf O Hf O O O O O Hf O O O O O Hf O O Hf O Hf O O O Hf O O Hf Hf O Be O O Be O In O Be In Be O O O O Be O Be", "tags": "11001100000011010001100001110101101101101100000100001011100001010101011112222112122221212122212121222122211211112112121221211112221211111111221211111111111111111", "positions_angstrom": [[8.3, 4.215, 11.746], [3.435, 5.449, 10.617], [2.245, 6.961, 6.001], [9.739, 0.756, 5.214], [1.398, 1.128, 11.127], [7.137, 10.251, 10.102], [4.377, 3.445, 6.782], [8.325, 4.834, 6.562], [2.793, 5.748, 6.929], [3.972, 4.904, 6.15], [1.731, 2.239, 8.852], [9.006, 8.667, 5.542], [1.772, 9.364, 13.478], [3.08, 9.32, 12.532], [6.05, 4.673, 8.79], [7.82, 0.467, 11.372], [5.438, 9.182, 6.618], [8.047, 7.608, 6.339], [8.058, 1.578, 6.985], [2.838, 3.14, 11.281], [3.788, 7.981, 10.324], [2.16, 9.079, 7.751], [0.265, 2.458, 6.791], [9.608, 6.411, 8.573], [4.755, 3.789, 8.342], [7.018, 3.715, 9.646], [0.069, 5.117, 12.562], [0.323, 10.446, 11.128], [3.973, 8.956, 5.943], [1.523, 8.02, 14.418], [6.451, 1.424, 6.863], [9.612, 9.416, 14.898], [3.689, 4.996, 13.156], [10.213, 9.863, 7.421], [9.793, 4.709, 11.216], [0.21, 3.523, 10.538], [1.187, 9.284, 5.344], [5.634, 6.089, 9.449], [3.852, 4.342, 11.697], [9.506, 5.06, 7.675], [9.548, 5.918, 10.127], [4.501, 2.643, 15.357], [5.422, 9.258, 8.261], [1.712, 4.614, 7.401], [3.032, 2.526, 6.668], [6.487, 8.022, 6.212], [5.645, 2.652, 6.15], [4.07, 6.558, 9.66], [9.346, 2.083, 6.125], [3.34, 6.514, 8.242], [2.411, 8.58, 6.215], [6.914, 4.845, 7.409], [7.127, 1.912, 11.702], [8.411, 7.38, 7.948], [0.542, 9.456, 9.882], [5.508, 8.497, 12.204], [1.549, 2.584, 10.446], [0.404, 7.352, 8.344], [8.251, 6.157, 5.625], [1.647, 2.975, 7.423], [6.047, 0.08, 6.059], [4.262, 9.07, 11.418], [5.942, 1.275, 8.395], [6.96, 3.457, 11.224], [10.173, 9.781, 5.8], [5.726, 10.446, 9.32], [8.738, 3.546, 5.641], [4.597, 10.415, 10.507], [0.667, 8.96, 8.365], [5.458, 3.924, 11.654], [0.509, 9.596, 12.499], [7.666, 10.063, 12.69], [10.27, 6.039, 17.986], [2.077, 4.024, 21.117], [9.074, 4.018, 21.123], [0.325, -0.118, 20.825], [0.33, 6.607, 22.218], [7.201, 7.749, 18.525], [7.243, 8.926, 16.916], [7.328, 5.133, 20.838], [9.063, 10.121, 16.742], [7.328, -0.116, 20.832], [5.58, 5.464, 22.649], [0.31, 2.604, 20.634], [3.826, 1.354, 22.218], [3.156, 2.359, 14.629], [2.075, 0.214, 22.635], [2.071, 3.813, 19.01], [5.574, 2.652, 22.602], [2.057, 9.046, 19.017], [2.085, 7.907, 22.581], [3.844, 7.856, 20.63], [0.322, 1.356, 22.217], [4.331, 3.578, 16.722], [3.835, 6.609, 22.217], [2.468, 7.042, 17.359], [9.081, 7.905, 22.595], [5.28, 6.788, 18.046], [2.081, 5.468, 22.641], [2.069, 2.654, 22.584], [5.581, 9.269, 21.113], [0.429, 7.724, 18.484], [9.077, 0.209, 22.643], [3.83, -0.116, 20.823], [5.585, 7.906, 22.593], [7.212, 2.583, 18.577], [5.838, -0.02, 17.167], [5.58, 4.018, 21.126], [0.409, 8.795, 16.773], [3.791, 2.776, 18.528], [5.575, 3.606, 14.529], [5.858, 5.212, 16.902], [5.572, 0.209, 22.641], [1.598, 5.099, 15.21], [3.945, 9.539, 16.97], [7.324, 1.355, 22.225], [10.468, 0.896, 17.422], [9.076, 9.268, 21.116], [5.324, 1.4, 18.489], [9.083, 5.462, 22.647], [3.834, 2.605, 20.636], [7.28, 3.585, 16.832], [3.832, 5.131, 20.833], [0.233, 4.026, 14.224], [1.96, 0.049, 14.61], [5.6, 3.952, 18.968], [5.399, 1.34, 15.722], [9.068, 2.652, 22.601], [7.322, 2.602, 20.64], [2.079, 9.273, 21.11], [10.454, 3.673, 16.613], [0.327, 5.13, 20.832], [3.823, 8.137, 18.436], [0.681, 2.254, 13.759], [0.436, 2.738, 18.232], [9.073, 3.409, 18.955], [8.806, 4.005, 14.696], [9.104, 8.745, 18.812], [2.646, 6.585, 15.425], [7.692, 0.824, 17.823], [0.324, 7.855, 20.632], [7.333, 6.609, 22.224], [8.996, 5.19, 16.641], [7.334, 7.854, 20.635], [1.943, 1.588, 14.196], [5.631, 9.154, 18.983], [7.431, 8.261, 14.18], [6.752, 8.776, 12.936], [2.392, 1.61, 17.748], [1.9, -0.133, 16.782], [9.478, 6.823, 15.427], [7.956, 7.072, 14.933], [7.458, 2.503, 14.955], [10.398, 8.132, 15.265], [7.627, 5.896, 18.045], [7.159, 5.926, 15.602], [9.38, 0.651, 11.058], [4.526, 5.923, 15.402], [8.25, 9.702, 14.181], [7.901, 0.535, 15.226], [4.766, 4.956, 14.188]]}, "run_times": ["melt and quench of 2 cells with the learned potential PET-MAD, 64 runs (161 atoms): 4,097 to 6,039 s each on 4 vCPUs (AMD EPYC).", "r²SCAN relaxation, 128 runs (161 atoms): 120 to 942 s each on 16 vCPUs (AMD EPYC, Intel Xeon).", "HSE06 single point, 4 runs (161 atoms): 430 to 622 s each on 16 vCPUs (AMD EPYC)."]}